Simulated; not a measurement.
{"formula": "ScAl", "space_group": "Pm-3m", "property": "relaxed structure and ground state", "method": {"name": "r²SCAN", "program": "VASP 6.6.1", "in_general": "The crystal is relaxed with density functional theory in VASP, a plane-wave PAW code, using r²SCAN, a meta-GGA functional, with spin. DFT starts from a learned potential's guess (PET-MAD or PET-OMat) where that lies near the starting structure, and from the starting structure too where the guess goes far. A few collinear magnetic orders are tried wherever a moment survives, and the relaxation keeps the starting symmetry unless such an order lowers it. All this is at 0 K, for perfectly ordered crystals, without zero-point energy, spin–orbit coupling, a Hubbard U or long-range dispersion forces. VASP gives the energies, forces and stresses, and our own optimiser moves the atoms and the cell, with the stress corrected for the finite cutoff."}, "structure": {"cell": {"a": 3.369}, "sites": [["Sc", "1a", 0, 0, 0], ["Al", "1b", 0.5, 0.5, 0.5]], "relaxed_in": "r²SCAN", "starting_structure": "a calculated one from the Materials Project", "before_relaxation": {"space_group": "Pm-3m", "cell": {"a": 3.37}, "sites": [["Sc", "1a", 0, 0, 0], ["Al", "1b", 0.5, 0.5, 0.5]]}}, "values": {"volume_Å3_per_atom": 19.12, "density_g_per_cm3": 3.12, "formation_energy_eV_per_atom": -0.469, "cohesive_energy_eV_per_atom": 4.28, "band_gap_eV": 0.0, "magnetic_order": "none"}, "notes_on_the_results": {"notes": ["Relaxed ScAl: space group Pm-3m, 2 atoms in the primitive cell, 19.12 Å³ per atom, 3.12 g/cm³", "Neighbours: Sc has 8 Al at 2.92 Å and 6 Sc at 3.37 Å. Al has 8 Sc at 2.92 Å [cube]. The shortest Al–Al distance is 3.37 Å.", "Formation energy: −0.469 eV per atom, from hcp Sc (space group P6_3/mmc, ferromagnetic in r²SCAN, unlike the real metal; the moments lower it by about 40 meV per atom) and fcc Al (space group Fm-3m).", "Cohesive energy: 4.28 eV per atom, from free atoms. The elements' own are Sc 4.02, Al 3.60.", "Magnetism: no moments. No lower state came from starting with parallel spins.", "Band gap (r²SCAN): none, so it is a metal. The density of states at the Fermi level, averaged over about 0.1 eV, is 0.36 per eV per atom."]}, "run_times": {"this_calculation": ["VASP, r²SCAN single point, 3 runs (2 atoms, light settings): from 13 s (11×11×11 k-mesh) to 61 s (128 k-points, spin-polarised) on 4 vCPUs, summing to 1.8 min.", "The learned potential PET-OMat, finite-difference Hessian to precondition DFT's relaxation, 2 runs (2 atoms): 8 s each on 4 vCPUs (Intel Xeon).", "VASP, r²SCAN relaxation, 2 runs (2 atoms, 3 steps): 44 s (1,372 k-points) and 61 s (2,916 k-points) on 4 vCPUs (AMD EPYC).", "VASP, r²SCAN single point with band energies (2 atoms, 1,024 k-points, bands at 118 k-points): 35 s on 4 vCPUs (Intel Xeon).", "Together these used 18 vCPU-minutes."]}}